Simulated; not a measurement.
{"formula": "C8H8Cl2CoN4", "space_group": "I4_122", "property": "Bader charges", "method": {"name": "r²SCAN+rVV10, with Bader's analysis of the density", "program": "our DFT code", "known_error": "In our tests on over 100 crystals, our DFT code's and VASP's mean charges of an element differed by 0.01 e in the median, and by about 0.3 e at most, in perchlorates, where our DFT code's match a calculation with all the electrons."}, "notes": ["Sites are numbered by element in the order of the structure's list, and are given only where an element's atoms differ by 0.05 e or more.", "A Bader charge is not an oxidation state: in a salt it's usually smaller, and in an alloy it also counts how the atoms share the space.", "Our own script averages the atoms' charges, and gives any maximum of the density on a bond between two like atoms of a non-metal or metalloid to those atoms.", "The remaining notes are on the crystal's structure and ground state.", "Without a U, the gap in r²SCAN+rVV10 of a compound with moments on an open d shell can be several times too narrow.", "r²SCAN+rVV10 can choose the wrong magnetic order, or give one to a crystal that really has none."], "values": {"mean_charges_e": {"Co": 1.3, "C": 0.56, "N": -1.34, "H": 0.13, "Cl": -0.72}, "charges_of_unlike_sites_e": {"C1": 1.15, "C2": 0.02, "C3": 0.53}, "mean_basin_volumes_Å3": {"Co": 9.7, "C": 10.0, "N": 13.1, "H": 5.5, "Cl": 32.5}}, "structure": {"cell": {"a": 7.295, "c": 19.669}, "sites": [["Co", "4a", 0, 0, 0], ["C", "8f", 0.0616, 0.25, 0.125], ["C", "8f", 0.4284, 0.25, 0.125], ["C", "16g", 0.1646, 0.1704, 0.3242], ["N", "16g", 0.146, 0.1598, 0.075], ["H", "8f", 0.5764, 0.25, 0.125], ["H", "8f", 0.9134, 0.25, 0.125], ["H", "16g", 0.0971, 0.1044, 0.2818], ["Cl", "8e", 0.233, 0.767, 0]], "relaxed_in": "r²SCAN+rVV10", "starting_structure": "a measured one from the Crystallography Open Database"}, "ground_state": {"method": "r²SCAN+rVV10", "program": "our DFT code", "energy_above_hull_meV_per_atom": 223, "magnetic_order": "antiferromagnetic"}, "notes_on_the_results": {"notes": ["The basins leave out 4% of the cell, where the density is under 0.001 electrons per bohr³."]}, "run_times": {"this_property": ["Our DFT code, r²SCAN+rVV10 single point with Bader charges (46 atoms, 75 k-points, spin-polarised): 76 s on 16 vCPUs (AMD EPYC)."]}}